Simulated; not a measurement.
{"formula": "MgIrZnSi", "space_group": "P6_3mc", "property": "electric field gradients and quadrupole couplings", "method": {"name": "r²SCAN", "program": "dft", "known_error": "These runs use's own PAW data, which differ from the ground state's."}, "notes": ["The gradients are for atoms at rest. Vzz is the tensor's principal value of largest size. A coupling is the size of eQVzz/h, for the isotope's tabulated quadrupole moment Q (Stone, IAEA, INDC(NDS)-0833, 2021).", "Spin–orbit coupling is left out, which can move the gradients at and beside Ir. In our tests it moved some heavy elements' by next to nothing, and Bi's in Bi₂Se₃ by over half."], "caution": "Some of these results are doubtful; see the notes after them.", "values": {"sites": {"Mg": {"Vzz_1e21_V_per_m2": -0.66, "asymmetry": 0.0, "isotope": "25Mg", "quadrupole_coupling_size_MHz": 3.19, "highest_NQR_line_MHz": 0.956}, "Ir": {"Vzz_1e21_V_per_m2": -4.13, "asymmetry": 0.0, "Vzz_axis": "along c", "isotope": "191Ir", "quadrupole_coupling_size_MHz": 81.5, "highest_NQR_line_MHz": 40.8}, "Zn": {"Vzz_1e21_V_per_m2": -2.12, "asymmetry": 0.0, "isotope": "67Zn", "quadrupole_coupling_size_MHz": 6.25, "highest_NQR_line_MHz": 1.87}, "Si": {"Vzz_1e21_V_per_m2": 7.88, "asymmetry": 0.0}}}, "structure": {"cell": {"a": 4.101, "c": 8.492}, "sites": [["Mg", "2b", "1/3", "2/3", 0], ["Ir", "2b", "1/3", "2/3", 0.3255], ["Zn", "2b", "1/3", "2/3", 0.6554], ["Si", "2a", 0, 0, 0.3139]], "relaxed_in": "r²SCAN", "starting_structure": "a calculated one from the Open Quantum Materials Database"}, "ground_state": {"method": "r²SCAN", "program": "dft", "energy_above_hull_meV_per_atom": 0, "magnetic_order": "none"}, "notes_on_the_results": {"notes": ["By Löwdin's projections in the DFT code, Ir's d orbitals hold 8.42 electrons, and dxy + dx²−y² − (dxz + dyz)/2 − dz² is −0.12, with z along the axis of Vzz. These counts move charge from anions to cations, so they compare only between sites with like neighbours, and to about 0.03 electron. A positive imbalance makes Vzz more positive, but uneven p orbitals, which aren't counted, often outweigh it.", "The gradient at Ir is less sure than the known error says.", "At Mg, Zn and Si, a coarser mesh of k-points may change the gradient by up to a quarter, or by 0.04 × 10²¹ V/m² where it is small."]}, "run_times": {"this_property": ["r²SCAN single point with electric field gradients (8 atoms, 4,000 k-points): 2.3 min on 4 vCPUs (Intel Xeon).", "r²SCAN single point with electric field gradients on a coarser k-mesh as a check (8 atoms, 2,048 k-points): 78 s on 4 vCPUs (Intel Xeon).", "r²SCAN single point (8 atoms, 864 k-points): 25 s on 4 vCPUs (AMD EPYC).", "Together these used 16 vCPU-minutes."]}}